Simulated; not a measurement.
{"series": "Permittivity and gap: rutile TiO₂ with 1 Ca for Ti in 8 formula units, made neutral, in the lowest arrangement found, stress-free", "what_changes": "what makes it neutral", "about": "These values are gathered from the members' own records, and the series may have further members that aren't given here. A pair of members is compared in the methods that have both. The methods disagree on it if two put it in opposite orders, each by more than any stated margin, and it's otherwise too close to tell if one is within that margin. Signs are counted likewise. A percentage is null where the mean size is within the margin. Agreement between methods doesn't show that they're right.", "quantities": [{"quantity": "1000 over the mean static permittivity", "methods_and_checks": ["DFT in VASP at 0 K, in small ordered cells, from structures that the learned potential PET-MAD proposed. Each functional has its own relaxations. A ferroelectric cell's permittivity is that of one frozen domain. So a dopant or strain that makes it more polar can lower it here, and yet raise it at room temperature, by bringing the Curie point nearer. No such permittivity has a check against measurements. Of the checks against measurements that bear on such cells, r²SCAN+rVV10 passed 1 and missed 3, as the members' records say. It missed the check of changes with doping and alloying. A doped cell is one arrangement in one shape of cell, either of which can decide the sign of a change. Undoped rutile TiO₂ is much too soft here. Its permittivity in r²SCAN+rVV10 is about 270 along a and 440 along c, against a measured 90 and 167 at room temperature, and 115 and 251 at 4 K (Samara and Peercy). So it probably turns polar too readily with strain or dopants. In PBEsol even the stress-free crystal distorts, by its vibration at (½, ½, ¼), which the real one doesn't."], "members": [{"member": "1 O vacancy", "note": "By formal charges, its ions' shifts give a polarisation in µC/cm² of 1.3 in r²SCAN+rVV10, 1.5 in PBEsol and 7.5 in the LDA. The rutile cell ends in another form in the LDA than in r²SCAN+rVV10 and PBEsol, so their values are for different structures, in which some distances differ by about 1.1 Å or more, even at one volume. Its own record lists a doubt.", "r²SCAN+rVV10": 30.9, "PBEsol": 32.7, "LDA": 16.4}, {"member": "2 F for O", "note": "By formal charges, its ions' shifts give a polarisation in µC/cm² of 14.9 in r²SCAN+rVV10, 15.8 in PBEsol and 15.7 in the LDA. Its own record lists a doubt.", "r²SCAN+rVV10": 14.6, "PBEsol": 14.2, "LDA": 15.9}, {"member": "2 Ta for Ti", "note": "As the cell repeats, its added Ta and Ca atoms form an endless network of sites under 4.7 Å apart. By formal charges, its ions' shifts give a polarisation in µC/cm² of 11.8 in r²SCAN+rVV10, 12.7 in PBEsol and 11 in the LDA. Its own record lists a doubt.", "r²SCAN+rVV10": 10.5, "PBEsol": 9.4, "LDA": 11.8}, {"member": "2 interstitial H", "note": "By formal charges, its ions' shifts give a polarisation in µC/cm² of 7.9 in r²SCAN+rVV10, 7.6 in PBEsol and 7.3 in the LDA.", "r²SCAN+rVV10": 17.1, "PBEsol": 15.6, "LDA": 17.5}], "agreement": {"margin": 0.4, "all methods": {"on_each_member's_sign": {"agree": 4, "disagree": 0}, "on_each_pair's_order": {"agree": 5, "disagree": 1}}, "PBEsol against r²SCAN+rVV10": {"on_each_member's_sign": {"agree": 4, "disagree": 0}, "on_each_pair's_order": {"agree": 6, "disagree": 0}, "mean_difference": -0.3, "mean_absolute_difference_as_percent_of_the_mean_size": 6.6, "mean_absolute_difference_in_changes_between_members_as_percent_of_their_mean_size": 16.6}, "LDA against r²SCAN+rVV10": {"on_each_member's_sign": {"agree": 4, "disagree": 0}, "on_each_pair's_order": {"agree": 5, "disagree": 1}, "mean_difference": -2.88, "mean_absolute_difference_as_percent_of_the_mean_size": 23.9, "mean_absolute_difference_in_changes_between_members_as_percent_of_their_mean_size": 75.8}}}, {"quantity": "the permittivity between fields of ±1 MV/cm along the most polarisable axis", "methods_and_checks": ["DFT in VASP at 0 K, in small ordered cells, from structures that the learned potential PET-MAD proposed. Each functional has its own relaxations. Of the checks against measurements that bear on such cells, r²SCAN+rVV10 passed none and missed 1, as the members' records say. A doped cell is one arrangement in one shape of cell, either of which can decide the sign of a change."], "members": [{"member": "1 O vacancy", "note": "The rutile cell ends in another form in the LDA than in r²SCAN+rVV10 and PBEsol, so their values are for different structures, in which some distances differ by about 1.1 Å or more, even at one volume. Its own record lists a doubt.", "r²SCAN+rVV10": 33.0, "PBEsol": 30.8, "LDA": 66.8}, {"member": "2 F for O", "note": "Its own record lists a doubt.", "r²SCAN+rVV10": 70.1, "PBEsol": 75.6, "LDA": 63.8}, {"member": "2 Ta for Ti", "note": "As the cell repeats, its added Ta and Ca atoms form an endless network of sites under 4.7 Å apart. Its own record lists a doubt.", "r²SCAN+rVV10": 100.0, "PBEsol": 105.0, "LDA": 87.8}, {"member": "2 interstitial H", "r²SCAN+rVV10": 71.2, "PBEsol": 77.6, "LDA": 69.1}], "agreement": {"margin": 2.6, "all methods": {"on_each_member's_sign": {"agree": 4, "disagree": 0}, "on_each_pair's_order": {"agree": 3, "disagree": 1, "too_close_to_tell": 2}}, "PBEsol against r²SCAN+rVV10": {"on_each_member's_sign": {"agree": 4, "disagree": 0}, "on_each_pair's_order": {"agree": 5, "disagree": 0, "too_close_to_tell": 1}, "mean_difference": 3.67, "mean_absolute_difference_as_percent_of_the_mean_size": 7.0, "mean_absolute_difference_in_changes_between_members_as_percent_of_their_mean_size": 13.0}, "LDA against r²SCAN+rVV10": {"on_each_member's_sign": {"agree": 4, "disagree": 0}, "on_each_pair's_order": {"agree": 3, "disagree": 1, "too_close_to_tell": 2}, "mean_difference": 3.3, "mean_absolute_difference_as_percent_of_the_mean_size": 19.8, "mean_absolute_difference_in_changes_between_members_as_percent_of_their_mean_size": 70.4}}}, {"quantity": "the gap, in eV", "methods_and_checks": ["DFT in VASP at 0 K, in small ordered cells, from structures that the learned potential PET-MAD proposed. Each functional has its own relaxations, but for the hybrids and any G₀W₀, which are on the r²SCAN+rVV10 structures. Of the checks against measurements that bear on such cells, HSE06 passed 1 and missed none, as the members' records say. A doped cell is one arrangement in one shape of cell, either of which can decide the sign of a change."], "members": [{"member": "1 O vacancy", "note": "The rutile cell ends in another form in the LDA than in r²SCAN+rVV10 and PBEsol, so their values are for different structures, in which some distances differ by about 1.1 Å or more, even at one volume. Its own record lists a doubt.", "r²SCAN+rVV10": 2.77, "PBEsol": 2.52, "LDA": 1.96, "HSE06": 4.0, "dielectric-dependent hybrid": 4.01}, {"member": "2 F for O", "note": "Its own record lists a doubt.", "r²SCAN+rVV10": 2.59, "PBEsol": 2.22, "LDA": 2.19, "HSE06": 3.79, "dielectric-dependent hybrid": 3.69}, {"member": "2 Ta for Ti", "note": "As the cell repeats, its added Ta and Ca atoms form an endless network of sites under 4.7 Å apart. Its own record lists a doubt.", "r²SCAN+rVV10": 2.46, "PBEsol": 2.11, "LDA": 2.06, "HSE06": 3.65, "dielectric-dependent hybrid": 3.54}, {"member": "2 interstitial H", "r²SCAN+rVV10": 2.71, "PBEsol": 2.35, "LDA": 2.33, "HSE06": 3.89, "dielectric-dependent hybrid": 3.77}], "agreement": {"margin": 0.02, "all methods": {"on_each_member's_sign": {"agree": 4, "disagree": 0}, "on_each_pair's_order": {"agree": 3, "disagree": 3}}, "PBEsol against r²SCAN+rVV10": {"on_each_member's_sign": {"agree": 4, "disagree": 0}, "on_each_pair's_order": {"agree": 6, "disagree": 0}, "mean_difference": -0.332, "mean_absolute_difference_as_percent_of_the_mean_size": 12.6, "mean_absolute_difference_in_changes_between_members_as_percent_of_their_mean_size": 35.2}, "LDA against r²SCAN+rVV10": {"on_each_member's_sign": {"agree": 4, "disagree": 0}, "on_each_pair's_order": {"agree": 3, "disagree": 3}, "mean_difference": -0.497, "mean_absolute_difference_as_percent_of_the_mean_size": 18.9, "mean_absolute_difference_in_changes_between_members_as_percent_of_their_mean_size": 122.9}, "HSE06 against r²SCAN+rVV10": {"on_each_member's_sign": {"agree": 4, "disagree": 0}, "on_each_pair's_order": {"agree": 6, "disagree": 0}, "mean_difference": 1.2, "mean_absolute_difference_as_percent_of_the_mean_size": 45.6, "mean_absolute_difference_in_changes_between_members_as_percent_of_their_mean_size": 15.2}, "dielectric-dependent hybrid against r²SCAN+rVV10": {"on_each_member's_sign": {"agree": 4, "disagree": 0}, "on_each_pair's_order": {"agree": 6, "disagree": 0}, "mean_difference": 1.12, "mean_absolute_difference_as_percent_of_the_mean_size": 42.5, "mean_absolute_difference_in_changes_between_members_as_percent_of_their_mean_size": 53.3}}}]}